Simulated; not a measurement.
{"formula": "CsBrF2", "space_group": "R-3m", "property": "band gap under pressure", "method": {"name": "r²SCAN, from cells of slightly less and more volume with the shape and atoms relaxed, at 0 K", "program": "dft", "known_error": "In our tests of r²SCAN on nine mostly stiff crystals without moments, the gap's dE/d ln V was on average 1.0 eV from the measured one and its dE/dP 7 meV per GPa, though a soft crystal's error per GPa can be many times that."}, "notes": ["The remaining notes are on the crystal's structure and ground state.", "The gap of a halide in r²SCAN is typically 25 to 35% too narrow, by our tests."], "caution": "Some of these results are doubtful; see the notes after them.", "values": {"gap_slope_with_pressure_meV_per_GPa": 103, "gap_slope_with_log_volume_eV": -1.19, "least_direct_gap_slope_with_log_volume_eV": -1.61, "hydrostatic_bulk_modulus_GPa": 11.5}, "structure": {"cell": {"a": 4.982, "c": 17.301}, "sites": [["Cs", "3a", 0, 0, 0], ["Br", "3b", 0, 0, 0.5], ["F", "6c", 0, 0, 0.3859]], "relaxed_in": "r²SCAN", "starting_structure": "a calculated one from the Open Quantum Materials Database"}, "ground_state": {"method": "r²SCAN", "program": "dft", "energy_above_hull_meV_per_atom": 10, "band_gap_eV": 3.71, "magnetic_order": "none"}, "notes_on_the_results": {"notes": ["With 2% less and more volume (steps of 0.02 in ln V), and the shape and atoms relaxed, the pressure changes by +0.24 and −0.23 GPa, which is a bulk modulus of 11.5 GPa. Each 1% of volume changes a by 0.08% and c by 0.84%.", "The r²SCAN gap changes by +24 meV when squeezed and by −24 meV when stretched, so dE/d ln V is −1.19 eV and dE/dP is 102.7 meV per GPa.", "The least direct gap changes by +32 meV when squeezed and by −32 meV when stretched, so its dE/d ln V is −1.61 eV and its dE/dP is 139.8 meV per GPa.", "Its elastic constants didn't settle whether the structure is mechanically stable, and these results are for it with its symmetry kept.", "The remaining notes are on the crystal's structure and ground state.", "The crystal lies 10 meV per atom above another structure of this formula, one from our own calculations in space group R-3m too but with its atoms arranged differently."]}, "run_times": {"this_property": ["r²SCAN relaxation in a fixed cell, 7 runs (4 atoms, 320 k-points): from 10 s (1 step) to 16 s (3 steps) on 4 vCPUs (Intel Xeon), summing to 94 s.", "r²SCAN single point with band energies, 3 runs (4 atoms, 108 k-points, bands at 40 k-points): 6 s each on 4 vCPUs (Intel Xeon), summing to 18 s.", "Together these used 7.5 vCPU-minutes."]}}